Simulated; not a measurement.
{"formula": "Ga2AlAsTe3", "space_group": "Cm", "property": "band gap", "method": {"name": "HSE06, without phonons or spin–orbit coupling, but for the values that name the coupling", "program": "dft"}, "notes": ["The change that spin–orbit coupling makes to the gap is from HSE06 made self-consistent with it.", "In our tests on 16 gaps under 4 eV, HSE06 with the coupling was 0.2 eV narrower than measured on average, and it can be 1 eV narrower in an ionic crystal."], "structure": {"cell": {"a": 13.682, "b": 4.105, "c": 7.17, "beta": 99.07}, "sites": [["Ga", "2a", 0, 0, 0], ["Ga", "2a", 0.2523, 0, 0.7583], ["Al", "2a", 0.4989, 0, 0.5317], ["As", "2a", 0.0681, 0, 0.7024], ["Te", "2a", 0.311, 0, 0.4396], ["Te", "2a", 0.5772, 0, 0.2088], ["Te", "2a", 0.8075, 0, 0.9878]], "relaxed_in": "r²SCAN+rVV10", "starting_structure": "a calculated one, made by putting other elements into a structure from the Materials Project or the Crystallography Open Database and relaxing it with the learned potential PET-OMat"}, "values": {"band_gap_eV": 0.84, "gap_type": "direct", "valence_top_at": "Γ", "conduction_bottom_at": "Γ", "least_direct_gap_eV": 0.84, "band_gap_with_spin_orbit_eV": 0.74, "least_direct_gap_with_spin_orbit_eV": 0.74}, "ground_state": {"method": "r²SCAN+rVV10", "program": "dft", "energy_above_hull_meV_per_atom": 23, "band_gap_eV": 0.47, "band_gap_with_spin_orbit_eV": 0.4, "magnetic_order": "none"}, "notes_on_the_results": {"notes": ["The coupling changes the ground state's gap, and its direct gaps on average, by so little that the bands are taken not to be inverted by it."], "on_the_method": {"known_error": "In our tests on 27 semiconductors to which it gave under 1 eV, HSE06 missed the measured gap by 0.2 eV on average."}}, "run_times": {"this_property": ["HSE06 single point with band energies, 3 runs (7 atoms): from 22 s (36 k-points, bands at 5 k-points) to 34 s (48 k-points, bands at 2 k-points) on 16 vCPUs (AMD EPYC), summing to 83 s.", "HSE06+SOC single point (7 atoms, 48 k-points): 70 s on 16 vCPUs (AMD EPYC).", "Together these used 41 vCPU-minutes."]}}